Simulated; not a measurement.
{"formula": "Ba2B10O17", "space_group": "P-1", "property": "the gap and the moments in HISS, a hybrid with two range separations", "method": {"name": "a middle-range hybrid, starting from the crystal as relaxed in r²SCAN", "program": "dft", "run_in": "HISS", "in_general": "HISS has exact exchange only at middle range (Lucero et al., 2012). Spin–orbit coupling and zero-point motion are left out. Allowing for those, in our tests it usually beat HSE06 in main-group semiconductors above 1.5 eV (tetrahedral ones mostly within 0.3), copper and silver halides, and wide-gap ionic crystals, though there it stays too narrow. Narrower gaps were too wide, and transition-metal oxides' by up to 3 eV. The DFT code gives the levels and the moments, and our own scripts find the band edges among them.", "caveats": ["The authors of HISS fitted its three parameters partly to the band gaps of a small set of solids, and this crystal may have been among them."]}, "notes": ["The DFT code calculated the crystal as relaxed in r²SCAN, with no atom moved, in HISS, which has exact exchange only at middle range, on PBE: at most 36%, where two electrons are 0.8 Å apart, and none where they meet or are far apart."], "values": {"band_gap_by_HISS_in_eV": 8.58, "excess_of_the_least_direct_gap_over_the_band_gap_by_HISS_in_eV": 0.09}, "structure": {"cell": {"a": 6.732, "b": 9.926, "c": 10.116, "alpha": 76.09, "beta": 82.74, "gamma": 72.88}, "sites": [["Ba", "2i", 0.2279, 0.4775, 0.2097], ["Ba", "2i", 0.2477, 0.0219, 0.278], ["B", "2i", 0.0142, 0.7686, 0.4742], ["B", "2i", 0.1356, 0.2497, 0.9798], ["B", "2i", 0.2164, 0.7069, 0.8839], ["B", "2i", 0.2365, 0.5045, 0.5308], ["B", "2i", 0.247, 0.1071, 0.6979], ["B", "2i", 0.2698, 0.9905, 0.9532], ["B", "2i", 0.2727, 0.7991, 0.6299], ["B", "2i", 0.3008, 0.3894, 0.7828], ["B", "2i", 0.3577, 0.2436, 0.4765], ["B", "2i", 0.5038, 0.729, 0.0108], ["O", "2i", 0.0509, 0.1337, 0.6602], ["O", "2i", 0.0706, 0.6654, 0.9774], ["O", "2i", 0.1343, 0.0976, 0.0087], ["O", "2i", 0.121, 0.6242, 0.4482], ["O", "2i", 0.1603, 0.3117, 0.8327], ["O", "2i", 0.1564, 0.7767, 0.7538], ["O", "2i", 0.1668, 0.2311, 0.4301], ["O", "2i", 0.1674, 0.8293, 0.5153], ["O", "2i", 0.2491, 0.498, 0.6675], ["O", "2i", 0.2949, 0.2629, 0.0552], ["O", "2i", 0.3216, 0.0087, 0.8155], ["O", "2i", 0.3642, 0.8659, 0.0396], ["O", "2i", 0.3462, 0.3953, 0.4693], ["O", "2i", 0.3976, 0.1577, 0.6145], ["O", "2i", 0.4157, 0.6702, 0.9194], ["O", "2i", 0.4742, 0.8022, 0.6258], ["O", "2i", 0.469, 0.374, 0.8519]], "relaxed_in": "r²SCAN", "starting_structure": "a measured one from the Crystallography Open Database"}, "notes_on_the_results": {"notes": ["Band gap (HISS): 8.58 eV, indirect, from the zone-boundary point k = (0.5, 0, 0) to Γ. The least direct gap is 8.67 eV, at Γ. r²SCAN's own gap is 6.47 eV, and its least direct gap is 6.55 eV. Here k is in the reciprocal axes of the conventional cell."]}, "run_times": {"this_calculation": ["HISS single point with band energies (58 atoms, 12 k-points, bands at 7 k-points): 3.5 min on 32 vCPUs (AMD EPYC)."]}}